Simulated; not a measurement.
{"formula": "BaY1.5La0.5PdO5", "space_group": "P4/mbm", "property": "random alloy", "of": {"alloy": "Ba(Y1-xLax)2PdO5", "x": 0.25}, "method": {"name": "r²SCAN on a special quasirandom cell of 108 atoms, at 0 K and without the entropy of mixing; the gap is HSE06's without spin–orbit coupling, self-consistent on one k-point, plus what a dense mesh adds in the end members, and with degenerate band edges averaged", "program": "The DFT code, and icet 4.0 for the arrangement", "known_error": "In our tests on nine compounds of Pd, Pt or Ir without moments, none an oxide, fluoride or chloride, HSE06 missed the measured gap by 0.3 eV on average, either way; in 15 alloys, mostly of tetrahedral semiconductors, its bowing was 0.2 eV off on average."}, "notes": ["A point with no name holds a band edge of an end member, and in the alloy may lie on a valley's slope.", "In our tests two codes' mixing energies differed by up to 1.3 meV per atom, which here would be 0.03 eV in the interaction parameter.", "The distances are means over each shared site's 8 nearest atoms.", "Coordinates of k are in the reciprocal axes of the conventional cell."], "structure": {"cell": {"a": 6.622, "c": 5.878}, "sites": [["Ba", "2a", 0, 0, 0], [{"Y": 0.75, "La": 0.25}, "4h", 0.1738, 0.6738, 0.5], ["Pd", "2d", 0, 0.5, 0], ["O", "2b", 0, 0, 0.5], ["O", "8k", 0.359, 0.859, 0.2552]], "relaxed_in": "r²SCAN", "starting_structure": "one between the relaxed BaY2PdO5 and BaLa2PdO5, both begun in the structure of BaY2PdO5, which is a measured one from the Crystallography Open Database"}, "values": {"band_gap_eV": 3.96, "band_gap_with_spin_orbit_eV": 3.95, "gap_type": "indirect", "valence_top_at": "Z", "conduction_bottom_at": "near k = (0.32, 0.25, 0.5)", "least_direct_gap_eV": 4.19, "gaps_to_the_conduction_edge_at_other_points_eV": {"R": 4.01, "near k = (0.18, 0.18, 0.42)": 4.07, "A": 4.11, "Γ": 4.28, "M": 4.35}, "bowing_at_this_x_eV": 0.19, "end_members_gaps_in_this_structure_eV": {"BaY2PdO5": 3.91, "BaLa2PdO5": 4.28}, "mixing_energy_meV_per_atom": 9.6, "interaction_parameter_eV_per_shared_site": 0.23, "formation_energy_eV_per_atom": -2.932, "density_g_per_cm3": 6.78, "volume_Å3_per_atom": 14.32, "volume_above_vegards_law_percent": 0.2, "mean_nearest_neighbour_distances_Å": {"Y–O": 2.42, "La–O": 2.52}}, "ground_state": {"method": "r²SCAN", "program": "dft", "energy_above_hull_meV_per_atom": 13}, "notes_on_the_results": {"notes": ["Among measured and predicted phases the hull is of Y2O3 (Ia-3), BaPdO2 (Pnma) and BaLa2PdO5 (P4/mbm), and lies 3 meV per atom below the end members in this structure, from which the mixing energy is taken.", "The structure is the supercell's average, in BaY2PdO5's symmetry, and the atoms lie up to 0.18 Å from its sites. A learned potential took the relaxation's first steps, and DFT finished it.", "The formation energy is relative to bcc Ba, double hcp La, hcp Y (ferromagnetic in r²SCAN, unlike the real metal; the moments lower that metal by about 40 meV per Y atom), fcc Pd (ferromagnetic in r²SCAN, unlike the real metal; the moments lower that metal by about 10 meV per Pd atom) and O₂ molecules."]}, "run_times": {"this_property": ["r²SCAN single point, 2 runs (18 atoms): 14 s (36 k-points, spin-polarised) and 17 s (144 k-points) on 4 vCPUs (AMD EPYC).", "r²SCAN relaxation (18 atoms, 36 k-points, 5 steps): 13 s on 4 vCPUs (AMD EPYC).", "r²SCAN single point with band energies, 3 runs (18 atoms, 36 k-points): from 12 s (bands at 21 k-points) to 16 s (bands at 47 k-points) on 4 vCPUs (AMD EPYC), summing to 42 s.", "The learned potential PET-MAD, first guess at the structure, which DFT may not use (18 atoms): 14 s on 4 vCPUs (AMD EPYC).", "r²SCAN single point, 4 runs (18 atoms): from 16 s (36 k-points, spin-polarised) to 17 s (48 k-points) on 4 vCPUs (AMD EPYC), summing to 66 s.", "r²SCAN relaxation (18 atoms, 36 k-points, 5 steps): 13 s on 4 vCPUs (AMD EPYC).", "r²SCAN relaxation (108 atoms, 2×2×2 k-mesh, 6 steps): 90 s on 16 vCPUs (AMD EPYC).", "r²SCAN single point with band energies, 3 runs: from 10 s (18 atoms, 36 k-points, bands at 44 k-points) to 62 s (108 atoms, 1 k-point, bands at 13 k-points) on 16 vCPUs (AMD EPYC), summing to 82 s.", "r²SCAN single point with band energies, 3 runs (18 atoms): from 8 s (6 k-points, bands at 7 k-points) to 14 s (36 k-points, bands at 10 k-points) on 4 vCPUs (AMD EPYC), summing to 30 s.", "The learned potential PET-MAD, relaxations of the shaken end members, with the choice of their supercell (108 atoms): 57 s on 4 vCPUs (AMD EPYC).", "HSE06 single point with band energies, 4 runs (18 atoms, bands at 7 k-points): from 21 s (36 k-points) to 44 s (6 k-points) on 16 vCPUs (AMD EPYC), summing to 1.9 min.", "icet and the learned potential PET-MAD, search for a special quasirandom structure, and its relaxation to start DFT from (108 atoms): 71 s on 4 vCPUs (AMD EPYC).", "r²SCAN+SOC single point with band energies (18 atoms, 6 k-points, bands at 7 k-points): 23 s on 4 vCPUs (AMD EPYC).", "r²SCAN+SOC single point with band energies (18 atoms, 6 k-points, bands at 7 k-points): 9 s on 16 vCPUs (AMD EPYC).", "HSE06 single point with unfolded bands (108 atoms, 1 k-point, bands at 7 k-points): 55 min on 16 vCPUs (AMD EPYC).", "Together these used 16 vCPU-hours.", "Its runs, timed or not, include those on its pure end members."]}}